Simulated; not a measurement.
{"formula": "LiNbO3", "space_group": "R3c", "property": "a dopant's or impurity's charge states, levels and formation energy", "of": {"defect": "Mg on Li's site"}, "series": ["Guests on Li's site in LiNbO3 (R3c)", "Mg on Li's site in different crystals"], "results": {"r²SCAN": {"method": {"name": "r²SCAN supercell at one k-point, searched from several starting structures in PBEsol, corrected for its size, and set against HSE06's band edges, with the energies of the states that are stable or nearly so from a larger supercell of 190 atoms", "program": "VASP 6.6.1 for the supercells and the alignment of the band edges, and our DFT code for the host's permittivities, gap in HSE06 and competing phases, with our own scripts for the search, the relaxations and the size correction", "known_error": "As it's run here, 16 levels of single donors were 0.12 eV from measured ones on average, or 39% of their mean depth. It gave no value for 4 more, which may be the harder ones. The tests of the method as it's run here weren't blind: the calculation, and our rules for which values count, were refined after results on those cases had been seen, though nothing was fitted to them. With earlier builds and no larger supercell, a blind test missed our pass mark on 20 donors, whose depths were 0.15 eV from measured ones on average (75% of the mean depth). Formation energies were checked only for 8 interstitial 3d metals in Si, and were 0.43 eV (16%) from measured ones on average, and mostly too low.", "formation_energies": "They are VASP's, all raised by 0.04 eV, which is our DFT code's difference from it on single points at a charge of +1, each with its own elements. That is because VASP's PAW files here are lighter."}, "values": {"host_band_gap_in_HSE06_eV": 5.03, "stable_charges": [1, 0], "further_charges_may_be_stable": true, "transition_levels": [{"charges": "+1/0", "above_valence_band_eV": null, "below_conduction_band_eV": null}], "formation_energy_with_fermi_level_at_valence_band_top_eV": {"+1": -3.9, "0": null}, "formation_energy_with_fermi_level_in_mid_gap_eV": -1.39, "growth_for_these_energies": {"favours_the_defect": "most", "chemical_potentials_from_elements_at_0_K_eV": {"Mg": -2.48, "Li": -1.76}, "in_equilibrium_with": ["solid LiNbO₂ from the Materials Project", "solid MgNb₂O₆ from the Materials Project", "solid Mg₄Nb₂O₉ from the Materials Project"]}, "unpaired_electrons": {"+1": 0, "0": 1}}, "bader_charges": {"method": "Bader's partition of r²SCAN's density in our DFT code, on VASP's structures and spins, in units of e. They are usually much smaller than formal charges.", "by_the_cell's_charge": {"+1": {"guest": 1.76, "atom_that_it_replaces": 0.91, "nearest_neighbours": [{"element": "O", "count": 6, "mean_charge": -1.32, "in_the_perfect_crystal": -1.26}]}}}, "second_code": {"method": "Our DFT code repeated the stable states in r²SCAN as single points on VASP's structures and spins, with its own PAW files and its own energies of the elements. It then searched each for a lower electronic state, with the spin free and the atoms held. The structures, the band edges, any change in a larger supercell and any hydrogen-like estimate are taken from the first calculation, so those aren't checked. For a localised carrier only the closed shell at its structure was repeated, since its energy is taken from that.", "formation_energy_from_the_elements_in_mid_gap": {"VASP_eV": -2.15, "dft_eV": -2.11, "difference_as_percent": 1.7}, "search_by_charge": {"+1": "It found no state more than 0.05 eV lower."}}}, "HSE06": {"method": {"name": "HSE06 supercell at one k-point, with the atoms relaxed from where r²SCAN left them after a search in PBEsol, and corrected for its size, with r²SCAN's changes of energy in a larger supercell of 190 atoms", "program": "Our DFT code, after the semilocal runs in VASP 6.6.1, with our own scripts for the search, the relaxations and the size correction", "known_error": "As it's run here, 19 levels of single donors were 0.10 eV from measured ones on average, or 32% of their mean depth. It gave no value for 1 more, which may be the harder ones. The tests of the method as it's run here weren't blind: the calculation, and our rules for which values count, were refined after results on those cases had been seen, though nothing was fitted to them. With an earlier build of VASP, no larger supercell and the atoms held, a blind test missed our pass mark on 20 donors, whose depths were 0.13 eV from measured ones on average (59% of the mean depth)."}, "values": {"host_band_gap_eV": 5.13, "stable_charges": [1, 0], "further_charges_may_be_stable": true, "transition_levels": [{"charges": "+1/0", "above_valence_band_eV": 4.72, "below_conduction_band_eV": 0.41}]}}, "DD-RSH-CAM": {"method": {"name": "DD-RSH-CAM supercell at one k-point, with the atoms relaxed from where r²SCAN left them after a search in PBEsol, and corrected for its size, with r²SCAN's changes of energy in a larger supercell of 190 atoms", "program": "Our DFT code, after the semilocal runs in VASP 6.6.1, with our own scripts for the search, the relaxations and the size correction", "known_error": "As it's run here, 20 levels of single donors were 0.15 eV from measured ones on average, or 50% of their mean depth, and mostly too deep. The tests of the method as it's run here weren't blind: the calculation, and our rules for which values count, were refined after results on those cases had been seen, though nothing was fitted to them. With an earlier build of VASP, no larger supercell and the atoms held, a blind test missed our pass mark on 17 donors, whose depths were 0.19 eV from measured ones on average (79% of the mean depth)."}, "values": {"host_band_gap_eV": 6.19, "stable_charges": [1, 0], "further_charges_may_be_stable": true, "transition_levels": [{"charges": "+1/0", "above_valence_band_eV": 5.34, "below_conduction_band_eV": 0.85}], "capture_of_a_carrier": {"charge_before": 0, "captures": "hole", "zero_phonon_line_eV": 5.34, "relaxation_energy_eV": 0.88, "mean_phonon_energy_meV": 92, "huang_rhys_factor": 9.6, "classical_barrier_to_nonradiative_capture_eV": 5.68, "emission_peak_if_radiative_eV": 4.47, "emission_width_at_300_K_eV": 0.69}}}}, "formation_energy_from_the_elements_in_mid_gap": {"about": "The guest comes from its element at 0 K, and any atom that it replaces returns to its own, so no compound limits their chemical potentials. The Fermi level is in the middle of HSE06's gap, and each method has its own lowest charge there. The elements have r²SCAN's structures and magnetic orders in each method, but for weak moments and moves worth under 0.05 eV, and any change that r²SCAN found in a larger supercell is added in each. Unless it's noted otherwise, the r²SCAN and rev-vdW-DF2 values are VASP's, shifted by our DFT code's difference from it on single points in r²SCAN. The HSE06 value comes from the same code and supercells as its levels, with no dispersion forces. The rev-vdW-DF2 value comes from single points in VASP on r²SCAN's structures and spins, at each charge within 0.5 eV of the lowest in r²SCAN. HSE06's and rev-vdW-DF2's formation energies haven't been checked against measurements.", "r²SCAN": {"program": "VASP, shifted towards our DFT code", "charge": 1, "energy_eV": -2.11}, "HSE06": {"program": "our DFT code", "charge": 1, "energy_eV": -2.02, "by_charge_with_fermi_level_at_valence_band_top_eV": {"+1": -4.58, "0": 0.14}}, "rev-vdW-DF2": {"program": "VASP, shifted towards our DFT code", "charge": 1, "energy_eV": -1.9}, "agreement": {"on_the_sign": "they agree", "spread_eV": 0.21, "spread_as_percent_of_the_mean_size": 10}}, "explaining_quantities": {"about": "These are for the first supercell, and the charges that came out stable, except those whose energy is only an estimate. Each functional relaxes from the last one's structure, and stops once it's predicted to gain under 8 meV more (16 in r²SCAN, after its first step), so distances may be a few hundredths of an Å off its own minimum, or still the last one's. One k-point can split bonds that should be equal, by as much as 6% for a soft centre in a narrow gap, and so a splitting of that size doesn't show a real distortion. A guest's move off its site may be false too. Orbitals are Kohn–Sham ones at the supercell's one k-point, which misses the band edges, and count from that functional's own valence-band top with no correction for the cell's charge, so they aren't transition levels. The nearest atoms needn't all be bonded.", "host_band_edges_on_r²SCAN's_structure_with_the_mean_potentials_aligned": {"r²SCAN": {"valence_band_top_eV": 0.0, "conduction_band_bottom_eV": 3.94}, "HSE06": {"valence_band_top_eV": -0.71, "conduction_band_bottom_eV": 4.32}}, "host_static_permittivity_in_r²SCAN_principal_values": [24.3, 39.6, 39.6], "r²SCAN": {"moments_and_shares": "within VASP's atomic spheres", "nearest_atoms_of_the_replaced_atom_Å": {"O": [2.03, 2.03, 2.03, 2.23, 2.23, 2.23]}, "by_charge": {"+1": {"no_atom_moved_in_this_functional": true, "nearest_atoms_Å": {"O": [2.02, 2.02, 2.02, 2.13, 2.13, 2.14]}, "guest_off_its_site_Å": 0.05, "largest_move_of_a_host_atom_Å": 0.07, "the_cell's_moment_μB": 0, "highest_filled_orbital": {"eV": -0.1, "percent_on_the_guest": 0}, "lowest_empty_orbital": {"eV": 3.85, "percent_on_the_guest": 0}}, "0": {"is_settled": false, "nearest_atoms_Å": {"O": [2.01, 2.02, 2.03, 2.12, 2.12, 2.15]}, "guest_off_its_site_Å": 0.05, "largest_move_of_a_host_atom_Å": 0.12, "percent_of_the_trapped_carrier_on_the_guest": 0}}}, "HSE06": {"moments_and_shares": "Hirshfeld's and Voronoi's, in our DFT code", "nearest_atoms_of_the_replaced_atom_Å": {"O": [2.06, 2.06, 2.06, 2.24, 2.25, 2.25]}, "by_charge": {"+1": {"nearest_atoms_Å": {"O": [2.05, 2.05, 2.05, 2.14, 2.15, 2.15]}, "guest_off_its_site_Å": 0.05, "largest_move_of_a_host_atom_Å": 0.07, "the_cell's_moment_μB": 0, "highest_filled_orbital": {"eV": -0.08, "percent_on_the_guest": 0}, "lowest_empty_orbital": {"eV": 5.17, "percent_on_the_guest": 0}}, "0": {"nearest_atoms_Å": {"O": [2.04, 2.05, 2.06, 2.12, 2.13, 2.16]}, "guest_off_its_site_Å": 0.07, "largest_move_of_a_host_atom_Å": 0.13, "the_cell's_moment_μB": 1, "moment_on_the_guest_μB": 0.0, "highest_filled_orbital": {"eV": 4.03, "percent_on_the_guest": 0}, "lowest_empty_orbital": {"eV": 5.1, "percent_on_the_guest": 0}}}}, "DD-RSH-CAM": {"moments_and_shares": "Hirshfeld's and Voronoi's, in our DFT code", "nearest_atoms_of_the_replaced_atom_Å": {"O": [2.08, 2.08, 2.08, 2.25, 2.26, 2.26]}, "by_charge": {"+1": {"nearest_atoms_Å": {"O": [2.05, 2.05, 2.05, 2.14, 2.15, 2.15]}, "guest_off_its_site_Å": 0.06, "largest_move_of_a_host_atom_Å": 0.07, "the_cell's_moment_μB": 0, "highest_filled_orbital": {"eV": -0.07, "percent_on_the_guest": 0}, "lowest_empty_orbital": {"eV": 6.24, "percent_on_the_guest": 0}}, "0": {"nearest_atoms_Å": {"O": [2.05, 2.05, 2.07, 2.1, 2.11, 2.15]}, "guest_off_its_site_Å": 0.09, "largest_move_of_a_host_atom_Å": 0.14, "the_cell's_moment_μB": 1, "moment_on_the_guest_μB": 0.0, "highest_filled_orbital": {"eV": 3.97, "percent_on_the_guest": 0}, "lowest_empty_orbital": {"eV": 6.27, "percent_on_the_guest": 0}}}}}, "structure": {"host": {"relaxed_in": "r²SCAN", "relaxed_by": "our DFT code", "cell": {"a": 5.138, "c": 13.884}, "sites": [["Li", "6a", 0, 0, 0], ["Nb", "6a", 0, 0, 0.2181], ["O", "18b", 0.0448, 0.3435, 0.2812]], "starting_structure": "a measured one from the Crystallography Open Database"}, "defect_in_r²SCAN": {"supercell_vectors_Å": [[-5.138, -8.899, 0.0], [-10.275, 0.0, 0.0], [-5.138, -2.966, -9.256]], "the_16_nearest_atoms_from_the_guest_by_charge_Å": {"+1": [["O", -0.89, -1.63, -0.8], ["O", 1.86, 0.05, -0.8], ["O", -0.97, 1.58, -0.8], ["O", 0.89, 1.27, 1.46], ["O", 0.65, -1.41, 1.46], ["O", -1.55, 0.14, 1.47], ["Nb", 0.0, 0.0, 2.98], ["Nb", -2.61, 1.52, 0.64], ["Nb", -0.01, -3.02, 0.64], ["Nb", 2.63, 1.5, 0.64], ["O", 1.67, 2.78, -0.79], ["O", 1.58, -2.84, -0.79], ["O", -3.25, 0.06, -0.79], ["Nb", -2.6, -1.48, -1.68], ["Nb", 2.59, -1.51, -1.69], ["Nb", 0.02, 2.99, -1.69]], "0, not settled": [["O", 1.84, 0.06, -0.81], ["O", -0.92, -1.61, -0.8], ["O", -0.98, 1.58, -0.8], ["O", 0.61, -1.39, 1.48], ["O", 0.88, 1.27, 1.45], ["O", -1.57, 0.16, 1.46], ["Nb", 0.01, -0.02, 2.96], ["Nb", 2.64, 1.5, 0.62], ["Nb", -0.02, -3.06, 0.58], ["Nb", -2.63, 1.55, 0.64], ["O", 1.57, -2.79, -0.77], ["O", 1.65, 2.81, -0.78], ["O", -3.27, 0.07, -0.8], ["Nb", 0.0, 3.0, -1.68], ["Nb", -2.62, -1.47, -1.69], ["Nb", 2.6, -1.49, -1.72]]}}}, "notes": {"on all the methods": ["Charges from +1 to −1 were calculated, in a supercell of 80 atoms whose images lie 10.3 Å apart. There, at one mean-value k-point, away from Γ, VASP relaxed 28 defect structures with PBEsol, and then, with r²SCAN, the best at each charge that the defect held. A relaxation stops, often at its first step in the second functional, once it is predicted to gain under 4 meV more in the first or 8 meV in the second (16 after its first step), and that gain is counted. One that runs out of steps may have up to 50 meV left. The size correction (after Kumagai and Oba) uses a static permittivity of 24 to 40 by axis. Of the structures in PBEsol, 16 began from random distortions, at charges of +1 and 0, and four of these came to no usable end. Where PBEsol left other forms near the best there, the lowest few were relaxed in r²SCAN too. That stage found no clearly lower state that is counted.", "At a charge of −1 the extra electrons spread widely from each of the search's usual starting structures that settled in PBEsol, whose conduction band lies too low. So four distorted starting structures were relaxed again at a k-point where that band lies 0.20 eV higher. None gave a settled structure with those electrons localised in the gap. A DX centre isn't ruled out.", "Only the nearest neighbours are listed, so longer bonds may be left out.", "Every value leaves out spin–orbit coupling, which in r²SCAN narrows the host's gap by 0.04 eV (1%).", "The host was relaxed with its symmetry kept. On a coarser k-mesh that both codes took, VASP's gap with the supercell's PAW files differs from our DFT code's in HSE06 by −0.108 eV (−2.2%), and in DD-RSH-CAM by −0.125 eV (−2.1%). The conduction-band bottom is set by our DFT code's gap, so depths below it from VASP's cells would change by as much against VASP's own.", "DD-RSH-CAM's share of exact exchange comes from the electronic permittivity in r²SCAN, and wasn't made self-consistent. Fitted to the screening in the random-phase approximation on r²SCAN's bands, its inverse range is 1.40 Å⁻¹.", "The search can still miss a lower structure. In 91 settled defects of a random sample, twelve further random starting structures at each charge that they held lowered the least energy at some Fermi level by over 0.1 eV in 11, in r²SCAN's first supercell. The median of those falls was 0.4 eV (17% of the gap), and the largest 1.9 eV. Counting unstable charges too, 27 of 424 states fell by over 0.1 eV. This record's values include no such further random structures.", "To scale any error here, 0.1 eV is 2% of this crystal's gap in HSE06. The tests and other runs of ours that the methods' notes cite mostly used earlier builds of the programs."], "on r²SCAN": ["Aligned by the mean electrostatic potential, HSE06's valence-band top lies 0.71 eV below r²SCAN's, and its conduction-band bottom 0.38 eV above r²SCAN's, whose gap is 3.94 eV with the supercell's settings. Unless it is said below, a deep level stays put while those edges move, so its depth changes by that edge's shift.", "With r²SCAN, VASP also relaxed the states that are stable or nearly so in a larger supercell, of 190 atoms whose images lie 13.7 Å apart, and corrected them likewise. That changed their energies by −0.01 eV at +1, +0.11 eV at 0 and +0.07 eV at 0 with the electron trapped. The results include those changes, while the structures are the first cell's. Any other charge takes the change of the nearest one that was repeated without a trapped carrier. Counting from the valence-band top, the first cell alone gave (+1/0) at 4.50 eV. Not all of that is settled.", "It isn't known whether the defect can turn negative.", "At a charge of +1, it has 6 O at 2.02 to 2.14 Å, where Li had 6 O at 2.05 to 2.24 Å. At a charge of 0 the defect has the localised electron. 27% of its orbital is on one Nb, with 44% in all on three more Nb, up to 5.5 Å away. The first Nb's 6 bonds to O, of 1.91 to 2.12 Å, change by between −0.03 and +0.05 Å.", "The following capture's numbers are only for information, and aren't settled, since the energy of one of its two charges isn't. At a charge of 0 the defect can capture a hole from the valence-band top, which frees 4.58 eV. The atoms then move, by 1.3 amu^½ Å in mass-weighted distance, and give 0.55 eV to phonons, so the emission peaks at 4.03 eV. That relaxation includes its change of +0.07 eV from the first supercell to the larger one in r²SCAN. Of the first supercell's 0.48 eV, 0.28 eV is the correction for the cell's size, mostly for the ions' polarisation beyond it. The motion and its forces are only those within the cell. By the forces that set off that motion, the phonons' mean energy is 70 meV, and so the Huang–Rhys factor is 7.8. That makes the band 0.46 eV wide at half its height in the cold, and 0.49 eV at 300 K. The two states' parabolas cross 7.5 eV up, which is the classical barrier to capture without light. Any error in HSE06's gap passes into these energies.", "At a charge of 0 the electron is loosely trapped. In our tests such ones came out up to 1.1 eV deeper than in HSE06, so that charge's energy and levels aren't settled.", "These numbers aren't settled, and are only for information. With the Fermi level at the valence-band top, the formation energy came out at 0.67 eV at a charge of 0. A localised carrier's energy is from an orbital of the distorted cell without it, and moves with its band edge from r²SCAN to HSE06. Counted from the valence-band top, the runs put the level (+1/0) at 4.58 eV.", "O₂ is taken as no richer than at 1000 K and 1 bar, and all else is at 0 K. With the Fermi level less than 3.90 eV above the valence-band top its energy is below zero, so it would form until it had pushed the Fermi level back.", "In such a compound of Nb, HSE06's gap may be too wide as well as too narrow, and the levels' depths err with it. The edges' error also passes into the formation energies of charged states, and of those with a shallow or localised carrier.", "The chemical potentials rest on energies at 0 K in r²SCAN, by our DFT code, of the elements, the host and any competing phases, each relaxed within its symmetry and searched for lower magnetic states in small cells. Those phases were picked from lists of known and predicted crystals by earlier calculations and learned potentials' estimates, so one may have been missed. Unmeasured cells that seem to be only the host with a little of the guest weren't counted."], "on HSE06": ["Our DFT code then relaxed the perfect cell and three of the defect's structures in HSE06, on the same lattice. The perfect cell's atoms moved by up to 0.06 Å, which gained 0.96 eV, and the defect's structures were given the same moves beforehand. The valence-band top and the gap of 5.13 eV are HSE06's by our DFT code for the crystal's own cell, whose atoms were relaxed likewise, but on a k-mesh and with its symmetry kept. That widened the gap by 0.10 eV.", "At each structure's end our DFT code searched for a lower electronic state, with the net spin free. The atoms were held in that search, so it can miss a state that is lower only once they have moved. For the states that count it found none more than 0.03 eV lower.", "With r²SCAN, VASP also relaxed the states that are stable or nearly so in a larger supercell, of 190 atoms whose images lie 13.7 Å apart, and corrected them likewise. That changed their energies by −0.01 eV at +1 and +0.07 eV at 0. HSE06 wasn't run in that cell, and its energies at those charges are given the same changes. Any other charge takes the change of the nearest one that was repeated without a trapped carrier. Where its own electron is spread and not trapped, that state takes the change of the one without it.", "No negative state was found to be stable in the gap (but no starting structure put a second electron into the first one's distortion).", "Counting from the valence-band top, the study from r²SCAN's energies, in HSE06's gap of 5.03 eV on r²SCAN's structure, has (+1/0) at 4.58 eV. That study's energy at a charge of 0 isn't plain r²SCAN's, whose self-interaction tends to spread a carrier. The trapped electron's energy is taken from its orbital, as calculated in the same structure without that carrier. Not all of that study's levels are settled.", "At a charge of +1, it has 6 O at 2.05 to 2.15 Å, where Li had 6 O at 2.09 to 2.26 Å. At a charge of 0, with one unpaired electron and 52% of the atoms' spin on one Nb, it has 6 O at 2.04 to 2.16 Å, where Li had 6 O at 2.09 to 2.26 Å.", "The defect's own relaxation in HSE06 gained 0.01 eV at +1 and 0.09 eV at 0. With self-interaction taken out, the study in r²SCAN traps an electron 0.45 eV from the conduction-band bottom, at a charge of 0. Methods can differ by half an eV or more on such a carrier, even on one structure.", "Of that relaxation, 0.19 eV is the correction for the cell's size, mostly for the ions' polarisation beyond it. The motion and its forces are only those within the cell. By the forces that set off that motion, the phonons' mean energy is 79 meV, and so the Huang–Rhys factor is 8.3. That makes the band 0.53 eV wide at half its height in the cold, and 0.56 eV at 300 K. The two states' parabolas cross 6.3 eV up, which is the classical barrier to capture without light. Any error in HSE06's gap passes into these energies. Stiff modes rule the phonons' mean energy, so the Huang–Rhys factor is a lower bound. This hybrid's light, as it's calculated here, wasn't checked against measurement.", "In such a compound of Nb, HSE06's gap may be too wide as well as too narrow, and the levels' depths err with it."], "on DD-RSH-CAM": ["Our DFT code then relaxed the perfect cell and three of the defect's structures in DD-RSH-CAM, on the same lattice. The perfect cell's atoms moved by up to 0.08 Å, which gained 1.75 eV, and the defect's structures were given the same moves beforehand. The valence-band top and the gap of 6.19 eV are DD-RSH-CAM's by our DFT code for the crystal's own cell, whose atoms were relaxed likewise, but on a k-mesh and with its symmetry kept. That widened the gap by 0.16 eV. DD-RSH-CAM's share of exact exchange falls from 100% at short range to 20% at long range, which is the inverse of the crystal's electronic permittivity, and is half way between at 0.3 Å. Where a band edge is made of d levels whose shell isn't full, DD-RSH-CAM's gap can be far too wide: by 1 to 3 eV in the monoxides from MnO to NiO (Liu et al., 2020, J. Phys.: Condens. Matter 32, 015502). In our tests it is 0.7 eV too wide in TiO₂, whose shell is empty, and in LiCoO₂, whose cobalt has no moment, it is 6.5 eV where HSE06 gives 4.2.", "At each structure's end our DFT code searched for a lower electronic state, with the net spin free. The atoms were held in that search, so it can miss a state that is lower only once they have moved. For the states that count it found none more than 0.03 eV lower.", "With r²SCAN, VASP also relaxed the states that are stable or nearly so in a larger supercell, of 190 atoms whose images lie 13.7 Å apart, and corrected them likewise. That changed their energies by −0.01 eV at +1 and +0.07 eV at 0. DD-RSH-CAM wasn't run in that cell, and its energies at those charges are given the same changes. Any other charge takes the change of the nearest one that was repeated without a trapped carrier. Where its own electron is spread and not trapped, that state takes the change of the one without it.", "As the Fermi level rises through the gap, the defect's charge goes from +1 to 0. (+1/0) lies 5.34 eV above the valence-band top and 0.85 eV below the conduction-band bottom. No negative state was found to be stable in the gap (but no starting structure put a second electron into the first one's distortion).", "Counting from the valence-band top, the study from r²SCAN's energies, in HSE06's gap of 5.0 eV, has (+1/0) at 4.58 eV. That puts (+1/0) 0.45 eV below HSE06's conduction-band bottom. That study's energy at a charge of 0 isn't plain r²SCAN's, whose self-interaction tends to spread a carrier. The trapped electron's energy is taken from its orbital, as calculated in the same structure without that carrier. Not all of that study's levels are settled.", "At a charge of +1, it has 6 O at 2.05 to 2.15 Å, where Li had 6 O at 2.10 to 2.27 Å. At a charge of 0, with one unpaired electron and 69% of the atoms' spin on one Nb, it has 6 O at 2.05 to 2.15 Å, where Li had 6 O at 2.10 to 2.27 Å.", "The defect's own relaxation in DD-RSH-CAM gained 0.03 eV at +1 and 0.24 eV at 0. With self-interaction taken out, the study in r²SCAN traps an electron 0.45 eV from the conduction-band bottom, at a charge of 0. Methods can differ by half an eV or more on such a carrier, even on one structure.", "At a charge of 0 the defect can capture a hole from the valence-band top, which frees 5.34 eV. The atoms then move, by 1.8 amu^½ Å in mass-weighted distance, and give 0.88 eV to phonons, so the emission peaks at 4.47 eV. Of that relaxation, 0.18 eV is the correction for the cell's size, mostly for the ions' polarisation beyond it. The motion and its forces are only those within the cell. By the forces that set off that motion, the phonons' mean energy is 92 meV, and so the Huang–Rhys factor is 9.6. That makes the band 0.67 eV wide at half its height in the cold, and 0.69 eV at 300 K. The two states' parabolas cross 5.7 eV up, which is the classical barrier to capture without light. Any error in DD-RSH-CAM's gap passes into these energies. Stiff modes rule the phonons' mean energy, so the Huang–Rhys factor is a lower bound. This hybrid's light, as it's calculated here, wasn't checked against measurement."]}, "run_times": ["HSE06 single point, with a search for lower states, in our DFT code, 2 runs (80 atoms): 271 to 359 s each on 8 vCPUs (AMD EPYC, Intel Xeon).", "HSE06 relaxation, with a search for lower states, in our DFT code, 4 runs (80 atoms): 281 to 2,594 s each on 8 vCPUs (AMD EPYC, Intel Xeon).", "HSE06 band edges of the host in our DFT code (10 atoms): 14 s on 16 vCPUs (AMD EPYC).", "HSE06 relaxation of the host's own cell in our DFT code (10 atoms): 31 s on 8 vCPUs (AMD EPYC).", "HSE06 band edges of the host in our DFT code (10 atoms): 104 s on 8 vCPUs (Intel Xeon).", "DD-RSH-CAM single point, with a search for lower states, in our DFT code, 2 runs (80 atoms): 384 to 439 s each on 8 vCPUs (AMD EPYC, Intel Xeon).", "DD-RSH-CAM relaxation, with a search for lower states, in our DFT code, 4 runs (80 atoms): 386 to 6,132 s each on 8 vCPUs (AMD EPYC, Intel Xeon).", "DD-RSH-CAM band edges of the host in our DFT code (10 atoms): 30 s on 16 vCPUs (AMD EPYC).", "DD-RSH-CAM relaxation of the host's own cell in our DFT code (10 atoms): 57 s on 8 vCPUs (AMD EPYC).", "DD-RSH-CAM band edges of the host in our DFT code (10 atoms): 84 s on 8 vCPUs (Intel Xeon).", "HSE06 single point of a reference in our DFT code, 2 runs (1 to 2 atoms): 10 to 24 s each on 8 vCPUs (AMD EPYC).", "r²SCAN single point, with a search for lower states, in our DFT code, 3 runs (80 atoms): 29 to 131 s each on 8 vCPUs (AMD EPYC, Intel Xeon).", "r²SCAN single point of a reference in our DFT code, 2 runs (1 to 2 atoms): 3 to 4 s each on 8 vCPUs (AMD EPYC)."]}